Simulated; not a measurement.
{"formula": "LiCaAlF6", "space_group": "P-31c", "property": "the elastic constants, and the bulk, shear and Young's moduli", "method": {"name": "small strains, starting from the crystal as relaxed in r²SCAN+D4", "program": "our DFT code", "run_in": "r²SCAN+D4", "as_run": ["Our DFT code strained the relaxed crystal, in r²SCAN+D4."], "in_general": "The cell is strained slightly along each independent direction, its atoms are relaxed, and the elastic constants are read from the stresses, in the ground state's own method and magnetic order. The moduli are Hill's means for a dense polycrystal at 0 K. They say how a perfect crystal gives at first, and nothing of when it yields or breaks. Our DFT code, VASP or ABINIT gives the forces and stresses, and our own scripts fit the constants to them. Outside our DFT code they also relax the atoms, and they correct VASP's stress for its cutoff."}, "notes": ["Our DFT code strained the relaxed crystal, in r²SCAN+D4."], "structure": {"cell": {"a": 4.974, "c": 9.626}, "sites": [["Li", "2c", "1/3", "2/3", 0.25], ["Ca", "2b", 0, 0, 0], ["Al", "2d", "2/3", "1/3", 0.25], ["F", "12i", 0.0277, 0.3754, 0.6432]], "relaxed_in": "r²SCAN+D4", "starting_structure": "a measured one from the Crystallography Open Database"}, "values": {"bulk_modulus_in_GPa": 76, "shear_modulus_in_GPa": 40, "Young's_modulus_in_GPa": 101}, "notes_on_the_results": {"notes": ["Elastic constants in GPa (atoms relaxed under strains of about 1%, x along a and y in the plane of a and b): C₁₁ = 127, C₁₂ = 47.0, C₁₃ = 56.2, C₃₃ = 114, C₄₄ = 55.0, C₁₅ = 20.6.", "A polycrystal, by Hill's mean: bulk modulus 76.2 GPa, shear modulus 39.7 GPa, Young's modulus 101 GPa, Poisson's ratio 0.28.", "A scan of these strained cells with the program dftd4 found no sharp step in D4."]}, "run_times": {"this_calculation": ["Our DFT code, r²SCAN+D4 relaxation in a fixed cell for the elastic constants, 5 runs (18 atoms, 108 k-points): from 5 s (1 step) to 19 s (4 steps) on 16 vCPUs, summing to 55 s.", "dftd4, D4 dispersion coefficients under strain (18 atoms): 2 s on 4 vCPUs (AMD EPYC).", "Together these used 15 vCPU-minutes."]}}